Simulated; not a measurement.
{"formula": "NaCa3PtO6", "space_group": "R-3c", "property": "band gap", "method": {"name": "HSE06, without phonons or spin–orbit coupling", "program": "The DFT code, with its own PAW data", "known_error": "In our one test on a magnet of a 4d or 5d metal HSE06's gap was about 2 eV wider than the measured one, and in 44 magnetic insulators of 3d metals it missed by 0.7 eV on average."}, "notes": ["HSE06 with spin–orbit coupling isn't set up here for magnets.", "Spin–orbit coupling, which is left out, may change this gap.", "The remaining notes are on the crystal's structure and ground state.", "Without a U, r²SCAN can turn an insulating oxide or halide with moments into a metal.", "The magnetic orders were compared without spin–orbit coupling, which is strong on Pt, and can change which is lowest.", "r²SCAN can give a metal moments that are too large, or that the real one lacks, and can choose the wrong order."], "caution": "Some of these results are doubtful; see the notes after them.", "values": {"band_gap_eV": 0.56, "gap_type": null, "least_direct_gap_eV": null, "band_gap_with_spin_orbit_eV": null, "sizes_of_the_largest_moments_within_atomic_spheres_μB": {"Pt": 0.43, "O": 0.12}}, "structure": {"cell": {"a": 9.217, "c": 11.158}, "sites": [["Na", "6a", 0, 0, 0.25], ["Ca", "18e", 0.357, 0, 0.25], ["Pt", "6b", 0, 0, 0], ["O", "36f", 0.0323, 0.1922, 0.3992]], "relaxed_in": "r²SCAN", "starting_structure": "a guess, made by putting other elements into another crystal's structure, and relaxing or resizing it with learned potentials"}, "ground_state": {"method": "r²SCAN", "program": "dft", "energy_above_hull_meV_per_atom": 0, "band_gap_eV": 0.0, "band_gap_with_spin_orbit_eV": 0.0, "magnetic_order": "ferromagnetic"}, "notes_on_the_results": {"notes": ["By itself the majority spin has a gap of 4.24 eV, and the minority spin one of 0.56.", "The band edges were sought over the whole zone, but the least direct gap wasn't.", "HSE06's state is the lowest that the DFT code found in a search among other orbitals, spin states and valences, in the ground state's cell and magnetic order.", "It lies 8.8 meV per atom below the state that HSE06 reaches without a search, which has no gap.", "Its electrons have less symmetry than the structure, which wasn't relaxed in that state.", "A distortion would probably widen the gap.", "The search can miss a lower state, and doesn't try orders of the charges or orbitals that need a larger cell.", "The gap is from a k-mesh of 54 points, and changes by under 1% on one of 128.", "HSE06 can hold up moments and open a false gap in a compound of a 4d or 5d metal that is really a metal, as many ruthenates and molybdates are.", "The structure was relaxed as a metal's, since r²SCAN leaves it no gap.", "The remaining notes are on the crystal's structure and ground state.", "The Pt ions lie on a symmetry axis and, by a rough count from the net moment, may have their d level partly filled. Uniform strains that split it led to no clearly lower state, but no run started from a Jahn–Teller distortion that alternates from ion to ion. So r²SCAN could have missed a gap that needs such a distortion, or an order of the orbitals or charges.", "The ground state's Fermi level lies about 0.3 eV below a gap of about 2.7 eV, with 2 holes between them for every 22 atoms."]}, "run_times": {"this_property": ["HSE06 single point (22 atoms, 54 k-points, spin-polarised): 78 s on 16 vCPUs (Intel Xeon).", "HSE06 search for a lower state of the electrons (22 atoms, 54 k-points, spin-polarised): 23 min on 16 vCPUs (Intel Xeon).", "HSE06 single point with a search for the band edges (22 atoms, 54 k-points, spin-polarised): 68 s on 16 vCPUs (Intel Xeon).", "HSE06 single point with a search for the band edges, on a denser k-mesh (22 atoms, 128 k-points, spin-polarised): 2.9 min on 16 vCPUs (Intel Xeon).", "Together these used 7.6 vCPU-hours."]}}